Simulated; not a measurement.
{"formula": "KCoSnO4", "space_group": "P2/m", "property": "orbital make-up of the electronic states", "method": {"name": "r²SCAN+U (U = 2.3 eV on Co), with Löwdin's projections of the states", "program": "our DFT code", "known_error": "In our tests on eleven compounds of Cr to Ni, VASP's U, which acts on other orbitals than our DFT code's, gave the d states 1 to 9 points more of the valence edge, in one made the lowest empty state another band's, and moved the d states' centre up by up to 0.4 eV and the anion's p down by up to 0.6 in the five where those were compared, while another choice of orbitals often changes a share by 10 to 60% of itself."}, "notes": ["Our DFT code projects the states on free atoms' orbitals, made orthogonal by Löwdin's method, and our own script averages over energy, so counts and shares are approximate.", "A shell's centre is the mean energy of the middle 80% of its filled states, over all its element's atoms, and its marks are the means around their 10% and 90% points. Its count includes its share of the bonds, so a formally empty shell has one too.", "What a shell has below the lowest energy that is counted, as in the 2s bands of N, O and F, is left out, so its count can be short.", "Energies are from the valence-band top, and states are counted down to −12 eV, or −17 for K 3p and Sn 5s. A shell may have gaps between its marks, so its centre is a mean and needn't be a level. Weight in a distant band can pull a mark far out, and the centre too.", "The U lowers the filled states of the shell that it acts on and raises the empty ones, so these figures depend on its size.", "The shares of the highest filled and the lowest empty state are means over any states that are degenerate with them. Those within 0.3 eV can differ, since a flatter band nearby can outweigh that state.", "The rest of the states lies in shells that aren't named, such as most elements' outer s, or in no orbital, as between the atoms. Most metals' empty p shells aren't projected on, so their neighbours' counts and shares take in part of that weight.", "These states are calculated without spin–orbit coupling, which would split Sn 5p.", "The remaining notes are on the crystal's structure and ground state.", "In a compound of low-spin Fe, Co or Ni without moments, the gap in r²SCAN+U can be too wide as well as too narrow."], "structure": {"cell": {"a": 5.149, "b": 3.053, "c": 6.282, "beta": 90.98}, "sites": [["K", "1a", 0, 0, 0], ["Co", "1c", 0, 0, 0.5], ["Sn", "1h", 0.5, 0.5, 0.5], ["O", "2m", 0.3206, 0, 0.6652], ["O", "2n", 0.145, 0.5, 0.3416]], "relaxed_in": "r²SCAN+U (U = 2.3 eV on Co)", "starting_structure": "a calculated one, made by putting other elements into a structure from the Materials Project or the Crystallography Open Database and relaxing it with the learned potential PET-OMat"}, "values": {"filled_shells": {"K 3p": {"electrons_per_atom": 6.0, "centre_eV": -11.88, "lower_mark_eV": -12.4, "upper_mark_eV": -11.6}, "Co 3d": {"electrons_per_atom": 7.2, "centre_eV": -1.61, "lower_mark_eV": -4.1, "upper_mark_eV": -0.3}, "Sn 5s": {"electrons_per_atom": 0.7, "centre_eV": -6.04, "lower_mark_eV": -6.9, "upper_mark_eV": -2.7}, "Sn 5p": {"electrons_per_atom": 0.8, "centre_eV": -3.89, "lower_mark_eV": -4.9, "upper_mark_eV": -1.5}, "O 2p": {"electrons_per_atom": 5.0, "centre_eV": -2.43, "lower_mark_eV": -5.0, "upper_mark_eV": -0.5}}, "shares_within_0.3_eV_of_the_valence_band_top_percent": {"O 2p": 50, "Co 3d": 47, "the rest": 2}, "shares_within_0.3_eV_of_the_conduction_band_bottom_percent": {"Co 3d": 68, "O 2p": 23, "Sn 5p": 3, "the rest": 6}, "shares_of_the_highest_filled_state_percent": {"O 2p": 61, "Co 3d": 37, "the rest": 2}, "shares_of_the_lowest_empty_state_percent": {"Co 3d": 68, "O 2p": 14, "Sn 5p": 10, "the rest": 9}}, "ground_state": {"method": "r²SCAN+U", "program": "our DFT code", "energy_above_hull_meV_per_atom": 34, "magnetic_order": "none"}, "notes_on_the_results": {"notes": ["The highest energy at which K 3p holds most of the states is −11.36 eV, and the next band begins 4.10 eV above that."]}, "run_times": {"this_property": ["Our DFT code, r²SCAN+U single point with density of states (7 atoms, 160 k-points, 1,782-point k-mesh for the density of states): 21 s on 16 vCPUs (Intel Xeon)."]}}